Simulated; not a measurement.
{"fragment": "SiClI3", "formula": "SiClI3", "face": "hexagonal MoSi₂(10-11)", "about": "Part of a network of reactions for the thermal atomic layer deposition of MoSi2 on itself. The slab was cut from the crystal at rev-vdW-DF2's lattice (a = 4.612, c = 6.600 Å), and is 6.8 Å thick, with its lowest 45% of atoms held and Si outermost. In rev-vdW-DF2 it had the lowest surface energy, by only 0.7%, of 24 endings of 6 low-index faces that aren't polar, each in its smallest cell, at chemical potentials midway between those of the film's equilibria with its two neighbouring solids. In rev-vdW-DF2's tests of this slab with Cl, CO and an adatom, a finer k-mesh than the energies' moved an energy of adsorption by up to 0.02 eV (1.5%), a wider cell (where the site was the same) by 0.02 eV (1.3%), and more held layers by 0.03 eV (2.0%), where the percentages are of those energies' mean size. The solid MoSi2 of a cycle's reactions is the usual form, against which this one's static energy is +0.028 eV an atom in rev-vdW-DF2. The film is taken to be this form of the crystal, though it may grow in another, or be amorphous.", "method": "Plane-wave PAW DFT. rev-vdW-DF2 made the structures and vibrations, from starts that learned potentials proposed, and r²SCAN+rVV10, optB88-vdW and RPBE are single points on those structures. optB88-vdW is close kin to rev-vdW-DF2, so their agreement shows little, and RPBE has no dispersion, so it binds large fragments too weakly. A star marks what is adsorbed. Each fragment is alone in its cell on a clean face, where a film that grows is crowded and rough. Energies are electronic, with no zero-point energy unless they say so. The slab is Mo18Si42, with its lowest 27 atoms held, in a cell of 1.07 nm² by 25 Å, with a dipole correction. Its k-mesh is 2×2 shifted for structures and 3×3 for energies, which are extrapolated from a Gaussian smearing of 0.2 eV. Each energy had a search for lower electronic states. rev-vdW-DF2's also tested for a magnet, and the other methods have spin only where it found one. Free molecules and solids were relaxed in rev-vdW-DF2 too, in cells and meshes of their own, and each method has one cutoff for them and the slab. Atoms count as bonded within 1.22 times the sum of their covalent radii plus 0.1 Å, and hollows of different stacking aren't told apart. Wavenumbers are with the slab held still, so by the reduced mass the stretch of a bond to one of its atoms is too low, by up to about half where that atom is much the lighter.", "search": "The learned potential PET-MAD relaxed 112 starts, which were made by bringing the free molecule down onto the face, so a form that lies behind a barrier isn't among them. It then tried 96 changes to the lowest. Another learned potential relaxed 144 more starts. DFT relaxed 4 of the proposed structures.", "known_errors": ["Against 9 binding energies of H, O and small molecules on Ru, Rh and Ir, derived from measurements, the mean absolute error was 0.33 eV (29% of the mean size) in rev-vdW-DF2, 0.49 (43%) in r²SCAN+rVV10, 0.33 (29%) in optB88-vdW and 0.29 (25%) in RPBE. In rev-vdW-DF2, all of them were too strong. RPBE's error is mostly that of NH₃ and two alkanes, which it binds too weakly or not at all. In rev-vdW-DF2, 7 differences between them of over 0.2 eV (0.61 on average) were 25% off, and 100% had the right sign. So rev-vdW-DF2 missed our pass mark (0.2 eV and 25%, with differences under 50% off and 85% right in sign). Trends between faces are barely tested. No measured case had a halogen, a precursor or a large ligand, or was on Mo or a compound.", "A random 75 early fragments were searched again, about three times as hard and from another seed. In rev-vdW-DF2 that found a state over 0.1 eV lower (3% of a mean formation energy) in 6 of them, by at most 0.8 eV. The larger ones among them had had about 50 to 65 starts on PET-MAD, where later ones have 112."], "adsorption_energy_eV": {"reaction": "SiClI3(g) → SiClI3*", "rev-vdW-DF2": -0.72, "r²SCAN+rVV10": -0.72, "optB88-vdW": -0.85, "RPBE": 0.32, "range": "1.17 eV, 179% of their mean size (0.13 eV without RPBE)", "signs": "differ, but only by RPBE's"}, "formation_energy_eV": {"reaction": "HCl(g) + SiH4(g) + 3 HI(g) → SiClI3* + 4 H2(g)", "rev-vdW-DF2": -3.47, "r²SCAN+rVV10": -3.58, "optB88-vdW": -3.68, "RPBE": -2.08, "range": "1.60 eV, 50% of their mean size (0.21 eV without RPBE)", "signs": "agree"}, "desorption": {"about": "Whole, by detailed balance with an ideal gas, assuming that every collision sticks with no barrier, on 15 sites a nm². It may react sooner. The adsorbate's atoms vibrate harmonically on a rigid slab, with imaginary modes and those under 50 cm⁻¹ raised to that, which understates the entropy of what is loosely bound.", "°C": [200, 300, 400], "rev-vdW-DF2_zero_point_change_on_adsorbing_eV": 0.02, "free_energy_of_adsorption_at_10_Pa_eV": {"rev-vdW-DF2": [0.64, 0.91, 1.18], "r²SCAN+rVV10": [0.64, 0.91, 1.18], "optB88-vdW": [0.52, 0.79, 1.05]}, "log10_rate_constant_per_s": {"rev-vdW-DF2": [10.4, 11.6, 12.3], "r²SCAN+rVV10": [10.4, 11.6, 12.3], "optB88-vdW": [9.1, 10.4, 11.4], "range": [1.3, 1.2, 0.9]}, "unbound_at_this_structure_or_too_weakly_bound_for_a_rate_in": ["RPBE"]}, "in_rev-vdW-DF2": {"bonded": "no bond to the slab", "bonds_to_the_slab_Å": "none, and the nearest contact is 3.47 Å", "own_bonds_Å": {"Cl1–Si2": 2.05, "Si2–I3": 2.44, "Si2–I4": 2.47, "Si2–I5": 2.46}, "bader_charge_e": 0.02, "bader_charges_e": {"Cl1": -0.71, "Si2": 1.95, "I3": -0.42, "I4": -0.39, "I5": -0.41}, "work_function_eV": {"clean": 5.07, "with_it": 4.92}, "largest_move_of_a_slab_atom_Å": 0.01, "wavenumbers_cm-1": "11 12 16 22 26 28 65 66 103 119 121 200 372 390 536", "poses_and_their_eV_above_it_on_the_structures_mesh": [["no bond to the slab", 0.0], ["no bond to the slab", 0.05]], "structure_Å": "Cl1 0.00 0.00 5.78; Si2 -0.37 0.27 3.78; I3 -2.15 1.91 3.49; I4 1.70 1.09 2.72; I5 -1.00 -1.88 2.78"}, "run_times": ["a search for a fragment's poses with the learned potential PET-MAD (65 atoms): 462 s on 16 vCPUs (Intel Xeon).", "relaxations with a learned potential, and not DFT (65 atoms): 18 s on one shared H100.", "rev-vdW-DF2 relaxation of a slab, 5 runs (60 to 65 atoms): 35 to 423 s each on 16 vCPUs (AMD EPYC, Intel Xeon).", "rev-vdW-DF2 single point on a slab, with a search for lower electronic states, 3 runs (60 to 65 atoms): 21 to 604 s each on 16 vCPUs (AMD EPYC, Intel Xeon).", "r²SCAN+rVV10 single point on a slab, with a search for lower electronic states, 2 runs (60 to 65 atoms): 94 to 200 s each on 16 vCPUs (Intel Xeon).", "optB88-vdW single point on a slab, with a search for lower electronic states, 2 runs (60 to 65 atoms): 38 to 49 s each on 16 vCPUs (Intel Xeon).", "RPBE single point on a slab, with a search for lower electronic states, 2 runs (60 to 65 atoms): 24 to 33 s each on 16 vCPUs (AMD EPYC, Intel Xeon).", "rev-vdW-DF2 force constants of an adsorbate by finite differences in the DFT code (65 atoms): 350 s on 16 vCPUs (Intel Xeon)."]}